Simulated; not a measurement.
{"formula": "Mg3(PO4)2", "space_group": "P-1", "property": "band gap", "method": {"name": "HSE06, without phonons or spin–orbit coupling, but for the values that name the coupling", "program": "dft"}, "notes": ["Coordinates of k are in the reciprocal axes of the conventional cell.", "The remaining notes are on the crystal's structure and ground state.", "A real form can lie above another if it is made at high pressure or temperature. DFT can also misrank two forms, as r²SCAN puts rutile above anatase, and hcp Co above bcc."], "structure": {"cell": {"a": 8.51, "b": 8.986, "c": 9.317, "alpha": 115.93, "beta": 91.43, "gamma": 114.43}, "sites": [["Mg", "2i", 0.0153, 0.392, 0.3219], ["Mg", "2i", 0.094, 0.0217, 0.7617], ["Mg", "2i", 0.0983, 0.6925, 0.1739], ["Mg", "2i", 0.4022, 0.3181, 0.3395], ["Mg", "2i", 0.4226, 0.2004, 0.6273], ["Mg", "2i", 0.4826, 0.2068, 0.9439], ["P", "2i", 0.1709, 0.3219, 0.5937], ["P", "2i", 0.23, 0.9338, 0.05], ["P", "2i", 0.2638, 0.4272, 0.0984], ["P", "2i", 0.3225, 0.8104, 0.5525], ["O", "2i", 0.0652, 0.2333, 0.4169], ["O", "2i", 0.0903, 0.4288, 0.7179], ["O", "2i", 0.0995, 0.443, 0.0523], ["O", "2i", 0.1207, 0.947, 0.1815], ["O", "2i", 0.1223, 0.8709, 0.8815], ["O", "2i", 0.1722, 0.6388, 0.5471], ["O", "2i", 0.1744, 0.169, 0.6271], ["O", "2i", 0.2542, 0.4049, 0.2534], ["O", "2i", 0.2705, 0.2612, 0.9568], ["O", "2i", 0.2877, 0.7908, 0.0435], ["O", "2i", 0.2958, 0.8192, 0.3933], ["O", "2i", 0.3428, 0.9979, 0.6989], ["O", "2i", 0.3685, 0.4408, 0.5966], ["O", "2i", 0.3952, 0.1274, 0.1108], ["O", "2i", 0.4346, 0.6093, 0.1428], ["O", "2i", 0.4992, 0.8019, 0.5702]], "relaxed_in": "r²SCAN", "starting_structure": "a calculated one from the Materials Project"}, "values": {"band_gap_eV": 7.06, "gap_type": "indirect, but nearly direct", "valence_top_at": "zone-boundary point k = (0, 0, 0.5)", "conduction_bottom_at": "Γ", "least_direct_gap_eV": 7.08, "least_direct_gap_at": "Γ", "band_gap_with_spin_orbit_eV": 7.06}, "ground_state": {"method": "r²SCAN", "program": "dft", "energy_above_hull_meV_per_atom": 15, "band_gap_eV": 5.92, "magnetic_order": "none"}, "notes_on_the_results": {"notes": ["Spin–orbit coupling doesn't change the gap in r²SCAN on this structure, and so is taken not to change HSE06's.", "The remaining notes are on the crystal's structure and ground state.", "The crystal lies 15 meV per atom above another structure of this formula, a measured one (COD 2017953) in space group P2_1/c."], "on_the_method": {"known_error": "In our tests on 19 crystals other than halides to which it gave over 6 eV, HSE06 missed the measured gap, mostly an edge of absorption, by 0.65 eV on average, and was usually too narrow."}}, "run_times": {"this_property": ["HSE06 single point with band energies (52 atoms, 12 k-points, bands at 7 k-points): 75 s on 16 vCPUs (Intel Xeon).", "r²SCAN+SOC single point with band energies (52 atoms, 3×3×3 k-mesh, with a search for the band edges over many further k-points): 48 s on 16 vCPUs (AMD EPYC).", "Together these used 33 vCPU-minutes.", "Of these, the runs added for a study of the band edges with spin–orbit coupling (methods run: r²SCAN+SOC) used 13 vCPU-minutes.", "A calculation may also rest on runs that weren't added for it."]}}